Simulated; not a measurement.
{"formula": "Ba4Bi2O", "space_group": "I4mm", "property": "point defect", "of": {"defect": "K on Ba's site", "site": ["Ba", "2a", 0, 0, 0.3436]}, "method": {"name": "r²SCAN+rVV10 supercell at one k-point, searched from several starting structures in PBEsol, corrected for its size, and set against HSE06's band edges", "program": "VASP 6.6.1, with our DFT code for the band edges and the permittivity, and pydefect 0.10.1 for the correction", "known_error": "Twenty-four acceptors' levels were 0.26 eV from measured ones on average, and mostly too deep; formation energies were 0.5 eV off for Schottky and Frenkel pairs, nearly all in halides, and a like calculation of neutral oxygen vacancies was 0.8 eV off."}, "notes": ["Only the nearest neighbours are listed, so longer bonds may be left out.", "The remaining notes are on the crystal's structure and ground state.", "The ground state's two gaps alone don't show whether spin–orbit coupling has inverted the bands.", "Without spin–orbit coupling, the gap in r²SCAN+rVV10 of a compound of Pb, Bi or Po can be far wider than the real one, as it is in PbTe and Bi₂Te₃.", "With spin–orbit coupling a gap in r²SCAN+rVV10 is usually too narrow, unless the bands are inverted, so it needn't be nearer the real one than the gap without."], "caution": "Some of these results are doubtful; see the notes after them.", "structure": {"cell": {"a": 5.26, "c": 18.766}, "sites": [["Ba", "2a", 0, 0, 0], ["Ba", "2a", 0, 0, 0.3436], ["Ba", "4b", 0, 0.5, 0.1632], ["Bi", "2a", 0, 0, 0.5276], ["Bi", "2a", 0, 0, 0.8023], ["O", "2a", 0, 0, 0.144]], "relaxed_in": "r²SCAN+rVV10", "starting_structure": "a calculated one from the Materials Project"}, "values": {"stable_charges": null, "transition_levels": null, "formation_energy_with_fermi_level_at_valence_band_top_eV": null, "formation_energy_with_fermi_level_in_mid_gap_eV": null}, "ground_state": {"method": "r²SCAN+rVV10", "program": "our DFT code", "energy_above_hull_meV_per_atom": 0, "magnetic_order": "none"}, "notes_on_the_results": {"notes": ["Charges from +1 to −1 were calculated, in a supercell of 56 atoms whose images lie 10.5 Å apart. There, at one mean-value k-point, away from Γ, VASP relaxed twelve defect structures with PBEsol, and then, with r²SCAN+rVV10, the best at each charge that the defect held. A relaxation stops, often at its first step in the second functional, once it is predicted to gain under 4 meV more in the first or 8 meV in the second, and that gain is counted. One that runs out of steps may have up to 50 meV left. The size correction (after Kumagai and Oba) uses a static permittivity of 19 to 24 by axis. Of three sites it is on the one that is lowest at a charge of −1, by 0.06 and 0.06 eV in PBEsol. Its other charges were started only there, and on another site its levels may differ.", "The band edges are HSE06's, by our DFT code, 1.1 eV apart. Aligned by the mean electrostatic potential, HSE06's valence-band top lies 0.18 eV below r²SCAN+rVV10's, and its conduction-band bottom 0.12 eV above r²SCAN+rVV10's, whose gap is 0.78 eV with the supercell's settings. These values leave out spin–orbit coupling, which narrows the ground state's gap by 0.52 eV. Unless it is said below, a deep level stays put while those edges move, so its depth changes by that edge's shift.", "The defect's levels aren't settled, since the perfect crystal itself may gain by the distortion that the defect sets off.", "What follows is what came out all the same, and none of it is settled. As the Fermi level rises through the gap, the defect's charge goes from 0 to −1. (0/−1) is shallow: no deeper state of its hole was found, and a hydrogen-like model with a calculated band mass of 0.34 free-electron masses binds it by under 0.01 eV.", "At a charge of −1, it has 5 Bi at 3.49 to 3.87 Å, 1 O at 3.81 Å and 4 Ba at 4.23 Å, where Ba had 5 Bi at 3.45 to 3.80 Å, 1 O at 3.75 Å and 4 Ba at 4.29 Å.", "Formation energy, not settled: 0.08 eV with the Fermi level in mid-gap (0.60 eV at the valence-band top and −0.46 eV at the conduction-band bottom), under the conditions of growth that favour the defect most, with chemical potentials, counted from the elements at 0 K, of −0.42 eV for K and −1.51 eV for Ba, in equilibrium with solid KBa₂BiO from our own calculations and solid KBa₄Bi₃O from the Materials Project. Where the energy is below zero, the defect would form until it had moved the Fermi level."]}, "run_times": {"this_property": ["Our DFT code, r²SCAN single point, 2 runs (7 atoms): 6 s (36 k-points) and 18 s (147 k-points) on 4 vCPUs (Intel Xeon).", "Our DFT code, r²SCAN single point with band energies, 2 runs (7 atoms, 100 k-points): 8 s (bands at 3 k-points) and 15 s (bands at 59 k-points) on 4 vCPUs.", "Our DFT code, HSE06 single point with band energies (7 atoms, 75 k-points, bands at 1 k-point): 65 s on 16 vCPUs (AMD EPYC).", "Our DFT code, r²SCAN single point with band energies (7 atoms, 64 k-points, bands at 4 k-points): 9 s on 4 vCPUs (AMD EPYC).", "Our DFT code, r²SCAN DFPT Γ-point phonons, permittivity and Born charges with their ground state (7 atoms, 100 k-points, 600-point k-mesh for the density and further k-points of its own for the field's response): 52 s on 16 vCPUs (AMD EPYC).", "pydefect, finite-size charge corrections, 14 runs: 2 to 3 s each on 4 vCPUs, summing to 30 s.", "Its runs, timed or not, include those on the perfect crystal, and any on an element, but not those behind its hull of competing phases."]}}